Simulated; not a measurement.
{"material": "amorphous SiO₂/largely crystalline HfO₂ with an oxide layer of 50% Ge and 50% Tl", "family": "dipole layers between amorphous silica and largely crystalline hafnia", "design": {"dopant": "Tl", "codopant": "Ge", "share": 50}, "added_cations_1e14_per_cm2": {"Ge": 3.63, "Tl": 3.63}, "method": "Learned potentials made this structure. NEP89 quenched the two films, and PET-MAD relaxed them, and then, with every mass set to 25 u, melted the middle of the stack at 5000 K, held it at 3200 K for 4.5 ps, cooled it to 1400 K in 9 ps and then to 100 K, and relaxed it. r²SCAN at 500 eV (PAW, Γ point, dipole correction) then relaxed it for up to 12 steps, towards 0.12 eV/Å. Atoms tagged 0 stayed where the potentials put them, and those tagged 2 moved as one body. The undoped stacks' and crystalline oxides' values were calculated beforehand in the DFT code, with the same PAW files. A threshold shift is the vacuum step of a blank, which is the same stack with a layer of HfO₂, less this stack's.", "check_against_measurements": "This method missed its check: for six elements, differences between mean shifts were 0.32 V off, where 0.25 was allowed and predicting no change gives 0.44. That supports a large change's direction, and not its size. The other quantities are unchecked. No measured shift was compared for Ge. No measured shift was compared for Tl.", "limits": "There is no silicon channel, gate metal or fixed charge, and the layer was put at the interface by hand. The potentials have no explicit long-range electrostatics. PET-MAD's energies favour large dipoles more than r²SCAN's do, so it probably exaggerates differences between layers. The slab's free faces can set its gap. The melt's height is fixed by an assumed volume for each oxide, which the added thickness mostly repeats.", "note": "This is one small glass. Its step scatters from glass to glass by 0.6 to 1.2 V, depending on the layer, so only the mean of many is a prediction. A state's shares are as the DFT code divides it among the atoms, and another division would give other shares.", "zero_of_the_shifts": "The blank only adds HfO₂ to HfO₂, which should shift nothing, yet its vacuum step lies 0.26 ± 0.05 V from that of the stack with no layer, for an unknown cause. So the zero of these shifts is unsure by about that much, and those from the blank were mostly more negative than the measured ones.", "threshold_shift_of_all_cells_V": {"mean": -0.809, "standard_error": 0.084, "cells": 128, "mean_from_the_stack_with_no_layer": -0.544}, "r2SCAN": {"vacuum_step_hafnia_less_silica_eV": 0.64, "slab_gap_eV": 3.022, "highest_filled_state_shares": {"O": 0.63, "Si": 0.0, "Hf": 0.04, "Ge": 0.0, "Tl": 0.32}, "lowest_empty_state_shares": {"O": 0.48, "Si": 0.08, "Hf": 0.0, "Ge": 0.01, "Tl": 0.43}, "threshold_shift_V": -3.026, "largest_force_left_eV_per_angstrom": 1.339, "dopants": {"Ge": {"effective_coordination_number": 4.19, "oxygen_bond_angstrom": 1.77, "share_of_its_oxygens_on_Si": 0.4, "share_of_its_oxygens_on_Hf": 0.47}, "Tl": {"effective_coordination_number": 5.97, "oxygen_bond_angstrom": 2.803, "share_of_its_oxygens_on_Si": 0.6, "share_of_its_oxygens_on_Hf": 0.44}}, "Si_O_Si_bridges": 44, "oxygens_on_one_Si": 8, "O_O_bonds": 0}, "structure_from_the_learned_potentials": {"cell_angstrom": [10.5, 10.5, 29.0], "elements": "O Si Si Si O O O Si O O O Si Si O Si O Si Si Si O Si O O Si O O O Si Si O O O O O Si O O Si O O Si O O O O Si O O Si O O O O Si O Si O O O Si Si O O Si O O O O O O O O Hf O O Hf O O O O Hf O O Hf Hf O Hf O O O Hf O Hf O O O O O Hf O Hf O O O Hf O O Hf O O Hf Hf O O Hf O O O O Hf Hf O O O O Hf O Hf O O Hf O O O Hf O O O Hf O Hf O O Hf Ge Ge Tl Tl O O O Tl O O O Ge O Ge O Tl O O", "tags": "111000111110010001101110010110011100010110000011001010110000011100100001212122111212211222111112212121112212111121222211221111222212112222221121111111111111111111", "positions_angstrom": [[4.46, 2.942, 12.433], [4.701, 4.062, 11.31], [6.41, 7.387, 9.171], [1.159, 3.825, 5.982], [6.919, 7.622, 5.998], [6.469, 1.469, 6.219], [10.469, 4.451, 10.086], [0.466, 7.688, 12.906], [7.121, 6.474, 10.255], [8.056, 10.139, 10.977], [3.92, 9.81, 11.43], [8.874, 3.632, 6.308], [10.361, 4.846, 8.483], [4.509, 0.32, 17.049], [3.841, 4.795, 5.786], [1.033, 4.197, 7.569], [7.846, 0.888, 6.897], [7.11, 5.447, 11.494], [4.634, 9.814, 9.967], [4.77, 3.497, 5.387], [10.144, 5.174, 11.55], [10.302, 0.869, 10.394], [1.782, 10.348, 17.808], [8.081, 8.376, 6.882], [1.217, 0.791, 8.219], [0.051, 6.768, 11.585], [1.856, 8.238, 7.4], [9.045, 0.896, 11.448], [0.629, 10.385, 9.426], [8.982, 2.022, 6.601], [10.392, 9.069, 8.852], [8.59, 4.991, 11.802], [5.37, 8.374, 9.913], [4.508, 7.477, 13.748], [2.26, 1.358, 7.116], [3.602, 4.779, 7.385], [3.718, 9.927, 8.609], [7.254, 0.732, 10.004], [2.317, 4.683, 5.194], [7.966, 1.988, 10.815], [4.852, 3.128, 14.1], [7.567, 8.204, 8.441], [1.594, 2.268, 5.967], [10.159, 4.002, 5.356], [4.715, 6.122, 5.464], [6.066, 3.047, 6.27], [4.132, 5.502, 11.891], [6.255, 4.182, 10.965], [0.318, 7.854, 7.875], [0.245, 6.421, 8.649], [1.711, 9.682, 10.386], [8.157, 9.908, 6.34], [0.365, 4.462, 12.842], [4.162, 3.597, 8.328], [2.002, 8.151, 12.488], [4.898, 6.004, 13.315], [7.372, 3.883, 5.746], [3.384, 2.216, 7.928], [7.768, 0.681, 8.482], [3.17, 9.232, 7.233], [5.41, 7.195, 6.474], [3.909, 3.868, 9.896], [6.458, 6.062, 12.826], [2.377, 9.613, 11.863], [5.585, 6.609, 7.989], [2.811, 0.039, 6.34], [5.654, 0.567, 10.0], [9.612, 7.793, 6.754], [8.996, 4.578, 7.63], [4.389, 8.449, 6.542], [5.712, 3.369, 7.842], [9.599, 1.151, 12.935], [4.164, 10.42, 23.378], [1.36, 7.115, 17.91], [5.636, 10.421, 21.993], [2.804, 0.097, 19.644], [2.871, 8.678, 23.75], [8.156, 6.92, 21.798], [6.954, 10.236, 18.079], [6.898, 8.654, 20.192], [0.286, 8.924, 18.115], [8.159, 3.42, 21.8], [9.41, 8.517, 19.54], [4.164, 3.421, 23.38], [6.748, 5.174, 22.284], [2.976, 9.565, 15.0], [7.666, 3.257, 15.988], [5.631, 6.922, 21.99], [0.065, 1.67, 23.801], [0.064, 8.672, 23.803], [5.587, 1.34, 18.464], [6.139, 2.589, 17.124], [8.711, 3.927, 19.548], [7.104, 1.58, 20.004], [9.618, 5.606, 19.625], [2.91, 10.422, 21.792], [5.312, 8.67, 23.806], [1.838, 8.711, 20.039], [9.416, 3.42, 23.381], [4.65, 10.017, 19.467], [1.497, 5.175, 22.279], [1.555, 1.601, 20.202], [0.824, 4.742, 15.893], [2.806, 4.984, 17.936], [1.501, 1.673, 22.277], [0.38, 6.924, 21.988], [9.069, 1.963, 16.135], [6.751, 1.671, 22.286], [3.83, 2.081, 19.216], [9.795, 0.344, 18.628], [0.088, 1.595, 17.305], [8.114, 6.91, 19.687], [5.636, 3.422, 21.994], [7.069, 5.157, 20.151], [1.5, 8.673, 22.276], [0.385, 10.423, 21.987], [0.062, 5.172, 23.803], [5.309, 5.172, 23.806], [2.724, 6.704, 15.49], [2.116, 3.274, 19.129], [9.414, 6.922, 23.38], [8.162, 10.415, 21.8], [1.816, 5.051, 20.209], [0.83, 0.796, 15.291], [4.385, 7.187, 19.076], [8.163, 10.277, 19.666], [2.908, 3.423, 21.796], [9.419, 10.419, 23.38], [8.122, 5.174, 23.754], [8.125, 1.673, 23.755], [2.972, 0.842, 16.053], [2.868, 5.177, 23.75], [0.003, 3.078, 18.711], [8.103, 4.172, 17.731], [6.749, 8.672, 22.284], [2.904, 6.931, 21.794], [0.383, 3.424, 21.988], [2.872, 1.674, 23.749], [4.161, 6.923, 23.379], [5.312, 1.671, 23.806], [2.592, 6.804, 19.621], [9.93, 8.866, 16.472], [8.122, 8.671, 23.756], [5.626, 8.621, 18.29], [3.796, 8.082, 15.273], [10.315, 5.094, 14.514], [1.833, 2.575, 11.673], [7.989, 7.861, 15.576], [10.189, 9.09, 13.202], [0.183, 6.793, 14.198], [6.394, 2.89, 14.382], [5.519, 5.243, 17.595], [8.701, 4.709, 14.844], [2.0, 2.342, 17.22], [3.751, 2.223, 14.813], [0.298, 0.149, 13.812], [7.156, 7.289, 17.986], [1.896, 5.856, 16.744], [4.608, 4.774, 14.32], [2.762, 6.736, 10.078], [1.783, 0.297, 12.78], [5.05, 8.083, 16.438]]}, "structure_after_r2SCAN": {"cell_angstrom": [10.5, 10.5, 29.0], "elements": "O Si Si Si O O O Si O O O Si Si O Si O Si Si Si O Si O O Si O O O Si Si O O O O O Si O O Si O O Si O O O O Si O O Si O O O O Si O Si O O O Si Si O O Si O O O O O O O O Hf O O Hf O O O O Hf O O Hf Hf O Hf O O O Hf O Hf O O O O O Hf O Hf O O O Hf O O Hf O O Hf Hf O O Hf O O O O Hf Hf O O O O Hf O Hf O O Hf O O O Hf O O O Hf O Hf O O Hf Ge Ge Tl Tl O O O Tl O O O Ge O Ge O Tl O O", "tags": "111000111110010001101110010110011100010110000011001010110000011100100001212122111212211222111112212121112212111121222211221111222212112222221121111111111111111111", "positions_angstrom": [[4.726, 2.802, 12.228], [4.719, 3.99, 11.177], [6.419, 7.381, 9.17], [1.159, 3.825, 5.982], [6.919, 7.622, 5.998], [6.469, 1.469, 6.219], [10.564, 4.328, 10.012], [0.413, 7.508, 12.772], [7.223, 6.492, 10.205], [8.093, 9.962, 10.909], [3.873, 9.714, 11.448], [8.874, 3.632, 6.308], [10.361, 4.846, 8.483], [4.677, 0.183, 16.692], [3.841, 4.795, 5.786], [1.033, 4.197, 7.569], [7.846, 0.888, 6.897], [7.15, 5.327, 11.305], [4.607, 9.76, 9.995], [4.77, 3.497, 5.387], [10.13, 4.961, 11.463], [10.323, 0.796, 10.486], [1.956, 10.232, 17.438], [8.081, 8.376, 6.882], [1.217, 0.791, 8.219], [-0.01, 6.549, 11.5], [1.856, 8.238, 7.4], [9.063, 0.68, 11.549], [0.64, 10.379, 9.452], [8.982, 2.022, 6.601], [10.392, 9.069, 8.852], [8.573, 4.697, 11.545], [5.342, 8.314, 9.916], [4.688, 7.351, 13.597], [2.26, 1.358, 7.116], [3.602, 4.779, 7.385], [3.718, 9.927, 8.609], [7.291, 0.618, 10.032], [2.317, 4.683, 5.194], [7.972, 1.809, 10.942], [5.079, 2.948, 13.872], [7.567, 8.204, 8.441], [1.594, 2.268, 5.967], [10.159, 4.002, 5.356], [4.715, 6.122, 5.464], [6.066, 3.047, 6.27], [4.163, 5.371, 11.87], [6.2, 4.218, 10.613], [0.318, 7.854, 7.875], [0.245, 6.421, 8.649], [1.733, 9.597, 10.338], [8.157, 9.908, 6.34], [0.267, 4.3, 12.801], [4.162, 3.597, 8.328], [1.981, 7.917, 12.355], [5.024, 5.842, 13.227], [7.372, 3.883, 5.746], [3.384, 2.216, 7.928], [7.768, 0.681, 8.482], [3.17, 9.232, 7.233], [5.41, 7.195, 6.474], [3.794, 3.84, 9.861], [6.56, 5.874, 12.687], [2.312, 9.451, 11.847], [5.585, 6.609, 7.989], [2.811, 0.039, 6.34], [5.681, 0.465, 10.024], [9.612, 7.793, 6.754], [8.996, 4.578, 7.63], [4.389, 8.449, 6.542], [5.712, 3.369, 7.842], [9.5, 0.82, 13.086], [4.302, 10.265, 22.982], [1.4, 7.08, 17.389], [5.774, 10.266, 21.597], [2.964, -0.065, 19.301], [3.009, 8.523, 23.354], [8.294, 6.764, 21.402], [7.121, 10.035, 17.664], [7.108, 8.501, 19.794], [0.438, 8.924, 17.466], [8.297, 3.265, 21.403], [9.537, 8.36, 18.783], [4.302, 3.266, 22.984], [6.886, 5.018, 21.888], [2.956, 9.374, 14.819], [7.784, 3.061, 15.734], [5.769, 6.767, 21.594], [0.203, 1.515, 23.405], [0.202, 8.517, 23.407], [5.738, 1.168, 18.119], [6.193, 2.47, 16.79], [8.928, 3.765, 19.288], [7.294, 1.402, 19.593], [9.797, 5.476, 19.272], [3.048, 10.267, 21.396], [5.45, 8.514, 23.41], [1.913, 8.592, 19.6], [9.554, 3.265, 22.985], [4.817, 9.865, 19.109], [1.635, 5.02, 21.882], [1.698, 1.431, 19.809], [0.819, 4.533, 15.693], [2.908, 4.958, 17.625], [1.639, 1.518, 21.881], [0.518, 6.769, 21.592], [9.16, 1.752, 15.856], [6.889, 1.516, 21.89], [4.038, 1.895, 18.957], [9.984, 0.22, 18.181], [0.272, 1.629, 16.984], [8.296, 6.75, 19.278], [5.774, 3.267, 21.597], [7.237, 5.026, 19.759], [1.638, 8.518, 21.88], [0.523, 10.268, 21.591], [0.2, 5.017, 23.407], [5.447, 5.017, 23.41], [2.785, 6.451, 15.075], [2.347, 3.136, 18.893], [9.552, 6.766, 22.984], [8.3, 10.26, 21.404], [1.941, 4.93, 19.848], [1.061, 1.054, 15.022], [4.464, 7.066, 18.843], [8.351, 10.129, 19.234], [3.046, 3.268, 21.4], [9.556, 10.264, 22.983], [8.26, 5.018, 23.358], [8.263, 1.518, 23.359], [3.087, 0.708, 15.792], [3.006, 5.022, 23.353], [0.223, 3.015, 18.441], [8.261, 3.895, 17.492], [6.887, 8.516, 21.887], [3.042, 6.776, 21.398], [0.521, 3.268, 21.592], [3.01, 1.519, 23.353], [4.299, 6.768, 22.982], [5.45, 1.516, 23.41], [2.638, 6.683, 19.217], [10.315, 9.442, 15.586], [8.26, 8.516, 23.36], [5.747, 8.395, 18.025], [3.8, 7.901, 15.032], [10.239, 4.985, 14.396], [2.059, 2.392, 12.561], [7.74, 8.532, 15.244], [10.115, 8.876, 12.93], [0.152, 6.676, 14.134], [6.604, 2.621, 14.092], [5.684, 4.987, 17.507], [8.607, 4.674, 14.705], [2.264, 2.253, 16.998], [3.908, 2.063, 14.494], [0.189, -0.219, 14.048], [7.272, 7.101, 17.588], [1.954, 5.691, 16.39], [4.829, 4.576, 14.215], [2.734, 6.629, 10.082], [1.63, -0.012, 12.84], [5.014, 7.906, 16.231]]}, "run_times": ["melt and quench of 2 cells with the learned potential PET-MAD, 64 runs (162 atoms): 2,270 to 5,699 s each on 4 vCPUs (AMD EPYC, Intel Xeon).", "r²SCAN relaxation, 128 runs (162 atoms): 89 to 699 s each on 16 vCPUs (AMD EPYC, Intel Xeon).", "HSE06 single point, 4 runs (162 atoms): 408 to 1,136 s each on 16 vCPUs (AMD EPYC, Intel Xeon)."]}